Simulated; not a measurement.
{"formula": "Y4CoIn", "space_group": "C2/c", "property": "Bader charges", "method": {"name": "r²SCAN, with Bader's analysis of the density", "program": "our DFT code", "known_error": "In our tests on over 100 crystals, our DFT code's and VASP's mean charges of an element differed by 0.01 e in the median, and by about 0.3 e at most, in perchlorates, where our DFT code's match a calculation with all the electrons."}, "notes": ["Sites are numbered by element in the order of the structure's list, and are given only where an element's atoms differ by 0.05 e or more.", "A Bader charge is not an oxidation state: in a salt it's usually smaller, and in an alloy it also counts how the atoms share the space.", "Our own script averages the atoms' charges, and gives any maximum of the density on a bond between two like atoms of a non-metal or metalloid to those atoms.", "Electrons between the atoms, as in an electride, count as an atom's unless the density has a maximum there.", "The remaining notes are on the crystal's structure and ground state.", "r²SCAN puts the magnetic metals Cr, Fe and Co too low in energy beside many of their compounds, so one that has been made can seem unstable, most of all where that element is among its competing phases.", "r²SCAN can give a metal moments that are too large, or that the real one lacks, and can choose the wrong order."], "caution": "The crystal's structure or ground state is in some doubt; see the notes after the results.", "structure": {"cell": {"a": 8.674, "b": 12.85, "c": 6.187, "beta": 107.49}, "sites": [["Y", "8f", 0.1068, 0.1664, 0.0461], ["Y", "8f", 0.2193, 0.4217, 0.3951], ["Co", "4e", 0, 0.0011, 0.25], ["In", "4e", 0, 0.6256, 0.25]], "relaxed_in": "r²SCAN", "starting_structure": "a guess, made by putting other elements into a known structure and scaling its cell"}, "values": {"mean_charges_e": {"Y": 1.17, "Co": -2.38, "In": -2.3}, "charges_of_unlike_sites_e": {"Y1": 1.09, "Y2": 1.25}, "mean_basin_volumes_Å3": {"Y": 22.1, "Co": 29.4, "In": 46.6}}, "ground_state": {"method": "r²SCAN", "program": "our DFT code", "energy_above_hull_meV_per_atom": 68, "magnetic_order": "antiferromagnetic"}, "notes_on_the_results": {"notes": ["The remaining notes are on the crystal's structure and ground state.", "The crystal's relaxation moved far from the starting structure.", "Another structure of this formula, one built by analogy with a form of Y₄IrIn, in space group F-43m, lies 28 meV per atom below the crystal."]}, "run_times": {"this_property": ["Our DFT code, r²SCAN single point with Bader charges (24 atoms, 144 k-points, spin-polarised): 4.4 min on 16 vCPUs (Intel Xeon)."]}}